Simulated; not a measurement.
{"formula": "CaAl2Si3O10·3H2O", "space_group": "Cc", "property": "Bader charges", "method": {"name": "r²SCAN, with Bader's analysis of the density", "program": "our DFT code", "known_error": "In our tests on over 100 crystals, our DFT code's and VASP's mean charges of an element differed by 0.01 e in the median, and by about 0.3 e at most, in perchlorates, where our DFT code's match a calculation with all the electrons."}, "notes": ["Sites are numbered by element in the order of the structure's list, and are given only where an element's atoms differ by 0.05 e or more.", "A Bader charge is not an oxidation state: in a salt it's usually smaller, and in an alloy it also counts how the atoms share the space.", "Our own script averages the atoms' charges, and gives any maximum of the density on a bond between two like atoms of a non-metal or metalloid to those atoms.", "The remaining notes are on the crystal's structure and ground state.", "The gap in r²SCAN is typically 20 to 30% too narrow, by our tests."], "values": {"mean_charges_e": {"Ca": 1.69, "Al": 2.58, "H": 0.63, "Si": 3.34, "O": -1.59}, "charges_of_unlike_sites_e": {"O1": -1.68, "O2": -1.69, "O3": -1.68, "O4": -1.69, "O5": -1.28, "O6": -1.68, "O7": -1.68, "O8": -1.69, "O9": -1.68, "O10": -1.27, "O11": -1.27, "O12": -1.67, "O13": -1.67}, "mean_basin_volumes_Å3": {"Ca": 12.3, "Al": 3.5, "H": 2.0, "Si": 2.7, "O": 18.2}}, "structure": {"cell": {"a": 6.512, "b": 18.956, "c": 9.771, "beta": 109.06}, "sites": [["Ca", "4a", -0.0048, 0.1073, -0.0096], ["Al", "4a", 0.1829, 0.0327, 0.3736], ["Al", "4a", 0.269, 0.2121, 0.537], ["H", "4a", 0.0694, 0.4685, 0.3849], ["H", "4a", 0.0214, 0.3943, 0.3104], ["H", "4a", 0.3349, 0.3075, 0.2107], ["H", "4a", 0.3644, 0.2012, 0.982], ["H", "4a", 0.434, 0.2551, 0.3432], ["H", "4a", 0.4523, 0.1597, 0.127], ["Si", "4a", 0.0756, 0.0824, 0.6392], ["Si", "4a", 0.1035, 0.3798, 0.9363], ["Si", "4a", 0.3952, 0.3329, 0.7687], ["O", "4a", 0.0172, 0.2186, 0.4003], ["O", "4a", 0.0398, 0.0988, 0.255], ["O", "4a", 0.1085, 0.0503, 0.798], ["O", "4a", 0.1061, 0.021, 0.5296], ["O", "4a", 0.135, 0.4228, 0.3764], ["O", "4a", 0.1698, 0.3622, 0.7913], ["O", "4a", 0.2488, 0.145, 0.654], ["O", "4a", 0.3258, 0.3888, 0.0724], ["O", "4a", 0.333, 0.2959, 0.6121], ["O", "4a", 0.3195, 0.1729, 0.0501], ["O", "4a", 0.4064, 0.3045, 0.3138], ["O", "4a", 0.4596, 0.049, 0.4093], ["O", "4a", 0.4713, 0.1867, 0.4653]], "relaxed_in": "r²SCAN", "starting_structure": "a calculated one from the Materials Project"}, "ground_state": {"method": "r²SCAN", "program": "our DFT code", "energy_above_hull_meV_per_atom": 8, "magnetic_order": "none"}, "notes_on_the_results": {"notes": ["The basins leave out 3% of the cell, where the density is under 0.001 electrons per bohr³."]}, "run_times": {"this_property": ["Our DFT code, r²SCAN single point with Bader charges (50 atoms, 81 k-points): 45 s on 16 vCPUs (AMD EPYC)."]}}